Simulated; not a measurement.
{"formula": "TlBr", "space_group": "Pm-3m", "property": "relaxed structure and ground state", "method": {"name": "r²SCAN-L", "program": "VASP 6.6.1", "in_general": "The crystal is relaxed with density functional theory in VASP, a plane-wave PAW code, using r²SCAN-L, a meta-GGA functional that takes the density's Laplacian in place of the orbitals' kinetic energy, with spin. DFT starts from a learned potential's guess (PET-MAD or PET-OMat) where that lies near the starting structure, and from the starting structure too where the guess goes far. A few collinear magnetic orders are tried wherever a moment survives, and the relaxation keeps the starting symmetry unless such an order lowers it. All this is at 0 K, for perfectly ordered crystals, without zero-point energy, spin–orbit coupling, a Hubbard U or long-range dispersion forces. VASP gives the energies, forces and stresses, and our own optimiser moves the atoms and the cell, with the stress corrected for the finite cutoff. With moments it converges badly in VASP at these settings. In our tests on 16 small magnets a tenth of its runs failed, and only four crystals had a result after four or more hours on 16 CPUs. Four elements that it doesn't take here converged in it to energies that seem too low by over 0.1 eV per atom, and a compound could do the same.", "caveats": ["Spin–orbit coupling, which is left out, may narrow this gap. In our tests on 202 insulators with thallium, pooled over methods from PBE and r²SCAN to hybrids and G₀W₀, it took 0.15 eV off the gap in the median, and up to 1.0.", "In our tests this functional took one or more elements, which it isn't run on, to energies that seem too low by over 0.1 eV per atom. A compound could do the same."]}, "structure": {"cell": {"a": 4.007}, "sites": [["Tl", "1a", 0, 0, 0], ["Br", "1b", 0.5, 0.5, 0.5]], "relaxed_in": "r²SCAN-L", "starting_structure": "a measured one from the Crystallography Open Database", "before_relaxation": {"space_group": "Pm-3m", "cell": {"a": 3.98}, "sites": [["Tl", "1a", 0, 0, 0], ["Br", "1b", 0.5, 0.5, 0.5]]}}, "values": {"volume_Å3_per_atom": 32.16, "density_g_per_cm3": 7.34, "formation_energy_eV_per_atom": -0.981, "band_gap_eV": 2.27, "least_direct_gap_eV": 2.27, "magnetic_order": "none"}, "measured": ["Measured at an unlisted temperature: a = 3.980 Å (Wyckoff, Crystal Structures, volume 1, 1963; COD 9008825). The relaxed volume is 2.0% larger."], "notes_on_the_results": {"notes": ["Relaxed TlBr: space group Pm-3m, 2 atoms in the primitive cell, 32.16 Å³ per atom, 7.34 g/cm³", "Neighbours: Tl has 8 Br at 3.47 Å [TlBr₈ cube]. Br has 8 Tl at 3.47 Å.", "Formation energy: −0.981 eV per atom, from hcp Tl (space group P6_3/mmc) and solid Br₂ (space group Cmce).", "Magnetism: no moments survive from a start with parallel spins.", "Band gap (r²SCAN-L): 2.27 eV, direct, at X. Spin–orbit coupling, which is left out, may narrow this gap. In our tests on 202 insulators with thallium, pooled over methods from PBE and r²SCAN to hybrids and G₀W₀, it took 0.15 eV off the gap in the median, and up to 1.0."]}, "run_times": {"this_calculation": ["VASP, r²SCAN-L single point (2 atoms, 5×5×5 k-mesh, spin-polarised, light settings): 21 s on 4 vCPUs (Intel Xeon).", "The learned potential PET-OMat, finite-difference Hessian to precondition DFT's relaxation, 2 runs (2 atoms): 9 to 10 s each on 4 vCPUs (AMD EPYC).", "VASP, r²SCAN-L relaxation, 2 runs (2 atoms, 3 steps): 87 s (5×5×5 k-mesh) and 1.8 min (500 k-points) on 4 vCPUs (Intel Xeon).", "VASP, r²SCAN-L single point with band energies (2 atoms, 128 k-points, bands at 49 k-points): 45 s on 4 vCPUs (Intel Xeon).", "Together these used 19 vCPU-minutes."]}}